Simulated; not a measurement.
{"formula": "LaFe6Al6", "space_group": "Immm", "property": "orbital make-up of the electronic states", "method": {"name": "r²SCAN, with Löwdin's projections of the states", "program": "our DFT code", "known_error": "In our tests on 61 crystals, our DFT code and VASP agreed within 0.05 eV on a centre and 1 point on a share nine times in ten, but another choice of orbitals often changes a share by 10 to 60% of itself, and typically moves a centre by 0.1 eV, or by 0.3 for an early metal's d and 0.7 for a metal's p."}, "notes": ["Our DFT code projects the states on free atoms' orbitals, made orthogonal by Löwdin's method, and our own script averages over energy, so counts and shares are approximate.", "A shell's centre is the mean energy of the middle 80% of its filled states, over all its element's atoms, and its marks are the means around their 10% and 90% points. Its count includes its share of the bonds, so a formally empty shell has one too.", "Energies are from the Fermi level, and states are counted down to −12 eV, or −17 for La 5d and Al 3p. A shell may have gaps between its marks, so its centre is a mean and needn't be a level. Weight in a distant band can pull a mark far out, and the centre too.", "Densities of states are of both spins, and are converged to about 5%, except beside narrow peaks and in dips. Those at the Fermi level are averaged over about 0.1 eV, so beside a steep edge they take in its tail.", "The rest of the states lies in shells that aren't named, such as most elements' outer s, or in no orbital, as between the atoms. Most metals' empty p shells aren't projected on, so their neighbours' counts and shares take in part of that weight.", "The d shell of La is wide enough to take in part of the neighbours' states, so its weight in the filled states and at the Fermi level can be too high.", "The f shell of La is empty in the free atom, so its count is mixed in from other states, and its weight in the filled states and at the Fermi level depends much on the projection.", "The remaining notes are on the crystal's structure and ground state.", "r²SCAN puts the magnetic metals Cr, Fe and Co too low in energy beside many of their compounds, so one that has been made can seem unstable, most of all where that element is among its competing phases.", "r²SCAN can give a metal moments that are too large, or that the real one lacks, and can choose the wrong order."], "caution": "The crystal's structure or ground state is in some doubt; see the notes after the results.", "structure": {"cell": {"a": 4.988, "b": 8.778, "c": 8.775}, "sites": [["La", "2a", 0, 0, 0], ["Fe", "4h", 0, 0.2596, 0.5], ["Fe", "8k", 0.25, 0.25, 0.25], ["Al", "4g", 0, 0.3419, 0], ["Al", "4i", 0, 0, 0.3506], ["Al", "4j", 0.5, 0, 0.2075]], "relaxed_in": "r²SCAN", "starting_structure": "a calculated one from the Alexandria database"}, "values": {"filled_shells": {"La 5d": {"electrons_per_atom": 2.8, "centre_eV": -2.5, "lower_mark_eV": -5.7, "upper_mark_eV": -0.5}, "La 4f": {"electrons_per_atom": 0.2, "centre_eV": -1.66, "lower_mark_eV": -4.0, "upper_mark_eV": -0.3}, "Fe 3d": {"electrons_per_atom": 6.8, "centre_eV": -2.4, "lower_mark_eV": -4.2, "upper_mark_eV": -0.7}, "Al 3p": {"electrons_per_atom": 2.3, "centre_eV": -3.41, "lower_mark_eV": -7.7, "upper_mark_eV": -0.7}}, "states_at_the_fermi_level_per_eV_per_atom": 0.49, "mean_states_per_eV_per_atom_in_ranges_from_the_fermi_level": {"−1.5 to 0 eV": 0.85, "−0.3 to 0 eV": 0.58, "0 to 0.3 eV": 0.59, "0 to 1.5 eV": 0.54}, "shares_at_the_fermi_level_percent": {"Fe 3d": 59, "Al 3p": 24, "La 5d": 7, "La 4f": 1, "the rest": 10}, "states_at_the_fermi_level_per_eV_per_atom_of_its_element": {"La 5d": 0.44, "La 4f": 0.063, "Fe 3d": 0.62, "Al 3p": 0.25}}, "ground_state": {"method": "r²SCAN", "program": "our DFT code", "energy_above_hull_meV_per_atom": 53, "magnetic_order": "ferromagnetic", "kind_of_order_is_decided_in_this_method": false}, "notes_on_the_results": {"notes": ["Within 1.5 eV of the Fermi level the density of states, per eV and atom and averaged over about 0.1 eV, is highest (1.15) at −1.45 eV. Within 1.5 eV of the Fermi level it is lowest (0.42) at +0.85 eV.", "The remaining notes are on the crystal's structure and ground state.", "The magnetic order is undecided, since the lowest states are too close to rank with confidence."]}, "run_times": {"this_property": ["Our DFT code, r²SCAN single point with density of states (13 atoms, 8×8×8 k-mesh, 15×15×15 k-mesh for the density of states, spin-polarised): 95 s on 16 vCPUs (AMD EPYC)."]}}